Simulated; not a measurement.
{"formula": "Na2HgGaF8", "space_group": "Cmmm", "property": "magnetic ground state among collinear orders", "method": {"name": "r²SCAN", "program": "dft", "known_error": "On insulators without a U in our tests, it told rightly whether a magnet has a net moment or is an antiferromagnet in 124 of 135, missed measured ordered moments by 0.4 μB on average, and gave an order to 9 of 22 that really have none. Its competing phases and elements may have used any of our builds. Put on one zero, their energies agreed within 0.13 meV per atom in nine of ten, but about one magnetic run in fifty ended in another state."}, "notes": ["The moments are spins alone, and a site's is that within a sphere whose radius is about 0.4 of its atom's shortest bond.", "A label such as F1 counts that element's sites, in the structure's order.", "The values with spin–orbit coupling rest on a further run, with no atom moved and the spins started along c. All the others leave it out."], "caution": "Some of these results are doubtful; see the notes after them.", "structure": {"cell": {"a": 6.845, "b": 7.147, "c": 6.677}, "sites": [["Na", "4k", 0, 0, 0.2692], ["Hg", "2b", 0.5, 0, 0], ["Ga", "2c", 0.5, 0, 0.5], ["F", "4g", 0.2054, 0, 0], ["F", "4h", 0.232, 0, 0.5], ["F", "8n", 0, 0.3189, 0.2828]], "relaxed_in": "r²SCAN", "starting_structure": "a calculated one from the Alexandria database"}, "values": {"magnetic_order": "antiferromagnetic", "kind_of_order_is_decided_in_this_method": true, "net_moment_μB_per_formula_unit": 0.0, "site_moments_μB": {"Hg": [0.31, -0.31], "F1": [0.16, -0.16], "F3": [0.07, -0.07]}, "with_spin_orbit": {"sizes_of_spin_moments_μB": {"Hg": 0.31, "F": {"from": 0.0, "to": 0.15}}}, "without_it_on_the_same_k_points": {"sizes_of_spin_moments_μB": {"Hg": 0.31, "F": {"from": 0.0, "to": 0.16}}}, "list_of_orders": [{"order": "the ground state's order (spins opposed in half of the Hg–Hg pairs at 4.95 Å and all at 6.68 Å)", "energy_meV_per_magnetic_atom": -12.9}, {"order": "spins opposed in half of the Hg–Hg pairs at 4.95 Å and none at 6.68 Å", "energy_meV_per_magnetic_atom": -10.1}, {"order": "spins opposed in none of the Hg–Hg pairs at 4.95 Å and all at 6.68 Å", "energy_meV_per_magnetic_atom": -2.9}, {"order": "spins opposed in all of the Hg–Hg pairs at 4.95 Å and all at 6.68 Å", "energy_meV_per_magnetic_atom": -2.8}, {"order": "parallel spins", "energy_meV_per_magnetic_atom": 0}]}, "ground_state": {"method": "r²SCAN", "program": "dft", "energy_above_hull_meV_per_atom": 37}, "notes_on_the_results": {"notes": ["By their coarse meshes of k-points, the list's energies can be several meV off.", "Spins are opposed in half of the Hg–Hg pairs at 4.95 Å and in all at 6.68 Å. The spins form alternating (111) layers, 4.0 Å apart.", "This is the lowest state found from seven collinear starts. The list's distances and energies, per Hg, are from rougher runs with fewer k-points, on the structure relaxed from parallel spins. With the full k-points, and relaxed only where that promised a gain, this state lies 12.8 meV per Hg below parallel spins. Relaxing this order promised next to no gain, so its structure is the one to which the parallel start relaxed. The list leaves out further states, from +0.1 up.", "At its size, the gap in r²SCAN is typically 20 to 40% too narrow, by our tests, and can be under half the real one."]}}